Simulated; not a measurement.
{"material": "β-Al₀.₅In₀.₅GaO₃/β-Al₀.₂₅Ga₁.₇₅O₃ on β-Ga₂O₃(010)", "family": "junctions of β-Ga₂O₃'s alloys", "design": {"substrate": "beta-Ga2O3", "face": "010", "first": "beta-Al0.5In0.5GaO3", "second": "beta-Al0.25Ga1.75O3"}, "junction": "β-Al₀.₅In₀.₅GaO₃/β-Al₀.₂₅Ga₁.₇₅O₃ on β-Ga₂O₃(010)", "structure": "β-gallia", "substrate": "β-Ga₂O₃", "face": "(010)", "method": {"program": "dft", "version": "0.2.0 for most permittivities and relaxations of superlattices", "settings": "PAW at 520 eV. Each layer is relaxed in r²SCAN as a strained bulk crystal. Its band edges are those of a dielectric-dependent hybrid, which is PBE0 with its share of exact exchange set once to the inverse of the layer's electronic permittivity in r²SCAN. r²SCAN adds the shifts from a finer k-mesh and from spin–orbit coupling. The potentials at the atoms of an r²SCAN superlattice line up the two layers, whose middles are held while the interfaces relax, and the barriers are the mean of its two interfaces'."}, "check_against_measurements": {"summary": "The barrier for electrons was compared with 10 measured junctions of β-(Al,Ga)₂O₃ on β-Ga₂O₃ (Bhuiyan et al., 2020, 2021 and 2023; Wakabayashi et al., 2018), each a valence offset from photoemission plus measured gaps, with up to 52% Al, which was rounded to eighths. Its mean error was 0.07 eV in a value and 0.12 eV in a change between two junctions, but nine of the ten come from one laboratory and are uncertain by 0.15 to 0.2 eV, and four are on (100), which isn't offered here since its calculated value depends by up to 0.2 eV on where the alloy's cell is cut. The barrier for holes, on which the type of alignment rests, failed its check, and the face's effect, alloys with In or more Al, other substrates and the gaps are unchecked.", "properties": {"barrier for electrons": {"bar": "met", "least_change_taken_as_resolved": "0.2 eV"}}, "failed": {"barrier for holes": "an error in a change of 0.133 eV, against a bar of 0.06 and 0.125 for predicting no change"}}, "warnings": "An alloy is one small ordered cell, the interfaces are undoped, and the atoms don't vibrate. Whether a layer could be grown, or would relax its strain, separate or take another structure, is untested.", "definitions": "The barrier for electrons is the second layer's conduction edge less the first's, and that for holes is the first's valence edge less the second's. Of the four methods, the last is the result, and the only one that the check against measurements speaks of. The substrate only sets the lattice in the plane. Strain is positive under tension, against a lattice that in an alloy is interpolated linearly between calculated ones.", "barriers_from_the_first_layer_into_the_second_eV": {"r²SCAN": {"electrons": 0.33, "holes": 0.182}, "HSE06": {"electrons": 0.378, "holes": 0.2}, "dielectric-dependent hybrid": {"electrons": 0.371, "holes": 0.178}, "that hybrid with spin–orbit coupling": {"electrons": 0.371, "holes": 0.178}}, "calculated_alignment": "straddling (type I)", "layers": [{"material": "β-Al₀.₅In₀.₅GaO₃", "is_an_ordered_model_of_an_alloy": true, "strains_along_the_cell_vectors_in_the_plane_percent": [-0.99, -2.02], "principal_strains_in_the_plane_percent": [-2.65, -0.72], "strain_along_the_growth_percent": 1.16, "mean_bonds_A": {"In–O": 2.128, "Al–O": 1.963, "Ga–O in tetrahedra": 1.84}, "electronic_permittivity_r2scan": 3.62, "share_of_exact_exchange": 0.276, "orbitals_of_the_edges_r2scan": {"valence": {"O 2p": 0.985, "Ga 3d": 0.01}, "conduction": {"O 2s": 0.281, "O 2p": 0.092, "In 5s": 0.213, "In 5p": 0.013, "Al 3s": 0.073, "Ga 4s": 0.316, "Ga 4p": 0.01}}, "gap_eV": {"r²SCAN": 2.641, "HSE06": 3.714, "dielectric-dependent hybrid": 4.69, "that hybrid with spin–orbit coupling": 4.691}, "structure_before_relaxing_A": {"symbols": ["O", "O", "O", "O", "O", "O", "O", "O", "O", "O", "O", "O", "In", "In", "Al", "Al", "Ga", "Ga", "Ga", "Ga"], "cell": [[5.809, 0.0, 0.0], [-2.925066, 11.899769, 0.0], [0.0, 0.0, 3.131851]], "positions": [[0.156354, 1.963462, 0.0], [2.764431, 2.05866, 0.0], [0.04208, 5.902285, 0.0], [2.841854, 5.997484, 0.0], [0.119503, 9.841109, 0.0], [2.72758, 9.936307, 0.0], [4.304387, 0.047599, 1.565926], [1.582036, 3.891225, 1.565926], [4.190113, 3.986423, 1.565926], [-1.306179, 7.913346, 1.565926], [1.301898, 8.008545, 1.565926], [-1.420453, 11.85217, 1.565926], [2.990452, 4.045922, 0.0], [-0.106518, 7.853848, 0.0], [1.356015, 1.903963, 1.565926], [1.527919, 9.995806, 1.565926], [4.354899, 1.070979, 0.0], [-1.470965, 10.82879, 0.0], [-0.008432, 4.878905, 1.565926], [2.892366, 7.020864, 1.565926]]}, "structure_after_relaxing_A": {"symbols": ["O", "O", "O", "O", "O", "O", "O", "O", "O", "O", "O", "O", "In", "In", "Al", "Al", "Ga", "Ga", "Ga", "Ga"], "cell": [[5.809, 0.0, 0.0], [-2.925066, 11.899769, 0.0], [0.0, 0.0, 3.135835]], "positions": [[0.190585, 1.823605, 0.0], [2.680949, 1.862334, 0.0], [0.062675, 5.76862, 0.0], [2.821259, 6.131149, 0.0], [0.202985, 10.037435, 0.0], [2.693349, 10.076164, 0.0], [4.340293, 0.046621, 1.567917], [1.477548, 3.692052, 1.567917], [4.28986, 3.853941, 1.567917], [-1.405926, 8.045828, 1.567917], [1.406386, 8.207717, 1.567917], [-1.456359, 11.853148, 1.567917], [2.943227, 3.998786, 0.0], [-0.059293, 7.900984, 0.0], [1.302342, 1.763107, 1.567917], [1.581592, 10.136662, 1.567917], [4.345082, 1.014422, 0.0], [-1.461148, 10.885347, 0.0], [0.007093, 4.787312, 1.567917], [2.876841, 7.112457, 1.567917]]}}, {"material": "β-Al₀.₂₅Ga₁.₇₅O₃", "is_an_ordered_model_of_an_alloy": true, "strains_along_the_cell_vectors_in_the_plane_percent": [0.41, 0.46], "principal_strains_in_the_plane_percent": [0.41, 0.48], "strain_along_the_growth_percent": -0.43, "mean_bonds_A": {"Al–O": 1.945, "Ga–O": 1.997, "Ga–O in tetrahedra": 1.846}, "electronic_permittivity_r2scan": 3.67, "share_of_exact_exchange": 0.272, "orbitals_of_the_edges_r2scan": {"valence": {"O 2p": 0.985, "Ga 4p": 0.006, "Ga 3d": 0.006}, "conduction": {"O 2s": 0.312, "O 2p": 0.026, "Al 3s": 0.039, "Ga 4s": 0.607, "Ga 4p": 0.015}}, "gap_eV": {"r²SCAN": 3.154, "HSE06": 4.292, "dielectric-dependent hybrid": 5.239, "that hybrid with spin–orbit coupling": 5.24}, "structure_before_relaxing_A": {"symbols": ["O", "O", "O", "O", "O", "O", "O", "O", "O", "O", "O", "O", "Al", "Ga", "Ga", "Ga", "Ga", "Ga", "Ga", "Ga"], "cell": [[5.809, 0.0, 0.0], [-2.925066, 11.899769, 0.0], [0.0, 0.0, 3.014985]], "positions": [[0.156354, 1.963462, 0.0], [2.764431, 2.05866, 0.0], [0.04208, 5.902285, 0.0], [2.841854, 5.997484, 0.0], [0.119503, 9.841109, 0.0], [2.72758, 9.936307, 0.0], [4.304387, 0.047599, 1.507493], [1.582036, 3.891225, 1.507493], [4.190113, 3.986423, 1.507493], [-1.306179, 7.913346, 1.507493], [1.301898, 8.008545, 1.507493], [-1.420453, 11.85217, 1.507493], [2.990452, 4.045922, 0.0], [-0.106518, 7.853848, 0.0], [1.356015, 1.903963, 1.507493], [1.527919, 9.995806, 1.507493], [4.354899, 1.070979, 0.0], [-1.470965, 10.82879, 0.0], [-0.008432, 4.878905, 1.507493], [2.892366, 7.020864, 1.507493]]}, "structure_after_relaxing_A": {"symbols": ["O", "O", "O", "O", "O", "O", "O", "O", "O", "O", "O", "O", "Al", "Ga", "Ga", "Ga", "Ga", "Ga", "Ga", "Ga"], "cell": [[5.809, 0.0, 0.0], [-2.925066, 11.899769, 0.0], [0.0, 0.0, 3.009877]], "positions": [[0.160487, 1.993425, 0.0], [2.79136, 2.129432, 0.0], [0.03143, 5.880489, 0.0], [2.842587, 5.92308, 0.0], [0.115785, 9.829417, 0.0], [2.735962, 9.956781, 0.0], [4.311138, 0.058715, 1.504938], [1.615019, 3.909708, 1.504938], [4.132336, 4.01775, 1.504938], [-1.324289, 7.877501, 1.504938], [1.308981, 7.993755, 1.504938], [-1.411767, 11.883042, 1.504938], [2.973799, 4.062206, 0.0], [-0.103024, 7.811971, 0.0], [1.385064, 1.917858, 1.504938], [1.520453, 10.008525, 1.504938], [4.359147, 1.108296, 0.0], [-1.46156, 10.830242, 0.0], [-0.025392, 4.829126, 1.504938], [2.881826, 6.976373, 1.504938]]}}], "superlattice": {"thicknesses_A": {"β-Al₀.₂₅Ga₁.₇₅O₃": 10.5, "β-Al₀.₅In₀.₅GaO₃": 11.0}, "atoms_held": [2, 5, 9, 12, 16, 19, 22, 25, 29, 32, 36, 39, 44, 47, 50, 53, 58, 61, 64, 67, 71, 74, 78, 81, 85, 88, 93, 96, 100, 103, 107, 110, 113, 116, 121, 124, 127, 130, 135, 138], "structure_before_relaxing_A": {"symbols": ["O", "O", "O", "O", "O", "O", "O", "O", "O", "O", "O", "O", "O", "O", "O", "O", "O", "O", "O", "O", "O", "O", "O", "O", "O", "O", "O", "O", "O", "O", "O", "O", "O", "O", "O", "O", "O", "O", "O", "O", "O", "O", "Al", "Al", "Al", "Al", "Ga", "Ga", "Ga", "Ga", "Ga", "Ga", "Ga", "Ga", "Ga", "Ga", "Ga", "Ga", "Ga", "Ga", "Ga", "Ga", "Ga", "Ga", "Ga", "Ga", "Ga", "Ga", "Ga", "Ga", "O", "O", "O", "O", "O", "O", "O", "O", "O", "O", "O", "O", "O", "O", "O", "O", "O", "O", "O", "O", "O", "O", "O", "O", "O", "O", "O", "O", "O", "O", "O", "O", "O", "O", "O", "O", "O", "O", "O", "O", "O", "O", "In", "In", "In", "In", "In", "In", "In", "Al", "Al", "Al", "Al", "Al", "Al", "Al", "Ga", "Ga", "Ga", "Ga", "Ga", "Ga", "Ga", "Ga", "Ga", "Ga", "Ga", "Ga", "Ga", "Ga"], "cell": [[5.809, 0.0, 0.0], [-2.925066, 11.899769, 0.0], [0.0, 0.0, 21.509992]], "positions": [[0.160487, 1.993425, 0.0], [0.160487, 1.993425, 3.009877], [0.160487, 1.993425, 6.019754], [0.160487, 1.993425, 9.029631], [2.79136, 2.129432, 3.009877], [2.79136, 2.129432, 6.019754], [2.79136, 2.129432, 9.029631], [0.03143, 5.880489, 0.0], [0.03143, 5.880489, 3.009877], [0.03143, 5.880489, 6.019754], [0.03143, 5.880489, 9.029631], [2.842587, 5.92308, 3.009877], [2.842587, 5.92308, 6.019754], [2.842587, 5.92308, 9.029631], [0.115785, 9.829417, 0.0], [0.115785, 9.829417, 3.009877], [0.115785, 9.829417, 6.019754], [0.115785, 9.829417, 9.029631], [2.735962, 9.956781, 3.009877], [2.735962, 9.956781, 6.019754], [2.735962, 9.956781, 9.029631], [4.311138, 0.058715, 1.504938], [4.311138, 0.058715, 4.514815], [4.311138, 0.058715, 7.524692], [1.615019, 3.909708, 1.504938], [1.615019, 3.909708, 4.514815], [1.615019, 3.909708, 7.524692], [1.615019, 3.909708, 10.534569], [4.132336, 4.01775, 1.504938], [4.132336, 4.01775, 4.514815], [4.132336, 4.01775, 7.524692], [-1.324289, 7.877501, 1.504938], [-1.324289, 7.877501, 4.514815], [-1.324289, 7.877501, 7.524692], [-1.324289, 7.877501, 10.534569], [1.308981, 7.993755, 1.504938], [1.308981, 7.993755, 4.514815], [1.308981, 7.993755, 7.524692], [-1.411767, 11.883042, 1.504938], [-1.411767, 11.883042, 4.514815], [-1.411767, 11.883042, 7.524692], [-1.411767, 11.883042, 10.534569], [2.973799, 4.062206, 0.0], [2.973799, 4.062206, 3.009877], [2.973799, 4.062206, 6.019754], [2.973799, 4.062206, 9.029631], [-0.103024, 7.811971, 3.009877], [-0.103024, 7.811971, 6.019754], [-0.103024, 7.811971, 9.029631], [1.385064, 1.917858, 1.504938], [1.385064, 1.917858, 4.514815], [1.385064, 1.917858, 7.524692], [1.520453, 10.008525, 1.504938], [1.520453, 10.008525, 4.514815], [1.520453, 10.008525, 7.524692], [1.520453, 10.008525, 10.534569], [4.359147, 1.108296, 0.0], [4.359147, 1.108296, 3.009877], [4.359147, 1.108296, 6.019754], [4.359147, 1.108296, 9.029631], [-1.46156, 10.830242, 3.009877], [-1.46156, 10.830242, 6.019754], [-1.46156, 10.830242, 9.029631], [-0.025392, 4.829126, 1.504938], [-0.025392, 4.829126, 4.514815], [-0.025392, 4.829126, 7.524692], [2.881826, 6.976373, 1.504938], [2.881826, 6.976373, 4.514815], [2.881826, 6.976373, 7.524692], [2.881826, 6.976373, 10.534569], [0.190585, 1.823605, 12.102487], [0.190585, 1.823605, 15.238322], [0.190585, 1.823605, 18.374157], [2.680949, 1.862334, 12.102487], [2.680949, 1.862334, 15.238322], [2.680949, 1.862334, 18.374157], [2.680949, 1.862334, 0.0], [0.062675, 5.76862, 12.102487], [0.062675, 5.76862, 15.238322], [0.062675, 5.76862, 18.374157], [2.821259, 6.131149, 12.102487], [2.821259, 6.131149, 15.238322], [2.821259, 6.131149, 18.374157], [2.821259, 6.131149, 0.0], [0.202985, 10.037435, 12.102487], [0.202985, 10.037435, 15.238322], [0.202985, 10.037435, 18.374157], [2.693349, 10.076164, 12.102487], [2.693349, 10.076164, 15.238322], [2.693349, 10.076164, 18.374157], [2.693349, 10.076164, 0.0], [4.340293, 0.046621, 10.534569], [4.340293, 0.046621, 13.670404], [4.340293, 0.046621, 16.806239], [4.340293, 0.046621, 19.942074], [1.477548, 3.692052, 13.670404], [1.477548, 3.692052, 16.806239], [1.477548, 3.692052, 19.942074], [4.28986, 3.853941, 10.534569], [4.28986, 3.853941, 13.670404], [4.28986, 3.853941, 16.806239], [4.28986, 3.853941, 19.942074], [-1.405926, 8.045828, 13.670404], [-1.405926, 8.045828, 16.806239], [-1.405926, 8.045828, 19.942074], [1.406386, 8.207717, 10.534569], [1.406386, 8.207717, 13.670404], [1.406386, 8.207717, 16.806239], [1.406386, 8.207717, 19.942074], [-1.456359, 11.853148, 13.670404], [-1.456359, 11.853148, 16.806239], [-1.456359, 11.853148, 19.942074], [2.943227, 3.998786, 12.102487], [2.943227, 3.998786, 15.238322], [2.943227, 3.998786, 18.374157], [-0.059293, 7.900984, 12.102487], [-0.059293, 7.900984, 15.238322], [-0.059293, 7.900984, 18.374157], [-0.059293, 7.900984, 0.0], [1.302342, 1.763107, 10.534569], [1.302342, 1.763107, 13.670404], [1.302342, 1.763107, 16.806239], [1.302342, 1.763107, 19.942074], [1.581592, 10.136662, 13.670404], [1.581592, 10.136662, 16.806239], [1.581592, 10.136662, 19.942074], [4.345082, 1.014422, 12.102487], [4.345082, 1.014422, 15.238322], [4.345082, 1.014422, 18.374157], [-1.461148, 10.885347, 12.102487], [-1.461148, 10.885347, 15.238322], [-1.461148, 10.885347, 18.374157], [-1.461148, 10.885347, 0.0], [0.007093, 4.787312, 10.534569], [0.007093, 4.787312, 13.670404], [0.007093, 4.787312, 16.806239], [0.007093, 4.787312, 19.942074], [2.876841, 7.112457, 13.670404], [2.876841, 7.112457, 16.806239], [2.876841, 7.112457, 19.942074]]}, "structure_after_relaxing_A": {"symbols": ["O", "O", "O", "O", "O", "O", "O", "O", "O", "O", "O", "O", "O", "O", "O", "O", "O", "O", "O", "O", "O", "O", "O", "O", "O", "O", "O", "O", "O", "O", "O", "O", "O", "O", "O", "O", "O", "O", "O", "O", "O", "O", "Al", "Al", "Al", "Al", "Ga", "Ga", "Ga", "Ga", "Ga", "Ga", "Ga", "Ga", "Ga", "Ga", "Ga", "Ga", "Ga", "Ga", "Ga", "Ga", "Ga", "Ga", "Ga", "Ga", "Ga", "Ga", "Ga", "Ga", "O", "O", "O", "O", "O", "O", "O", "O", "O", "O", "O", "O", "O", "O", "O", "O", "O", "O", "O", "O", "O", "O", "O", "O", "O", "O", "O", "O", "O", "O", "O", "O", "O", "O", "O", "O", "O", "O", "O", "O", "O", "O", "In", "In", "In", "In", "In", "In", "In", "Al", "Al", "Al", "Al", "Al", "Al", "Al", "Ga", "Ga", "Ga", "Ga", "Ga", "Ga", "Ga", "Ga", "Ga", "Ga", "Ga", "Ga", "Ga", "Ga"], "cell": [[5.809, 0.0, 0.0], [-2.925066, 11.899769, 0.0], [0.0, 0.0, 21.509992]], "positions": [[0.195169, 1.900636, -0.117935], [0.166182, 1.990499, 2.984347], [0.160487, 1.993425, 6.019754], [0.205208, 1.908848, 9.107532], [2.786591, 2.116711, 3.008249], [2.79136, 2.129432, 6.019754], [2.769935, 2.080505, 9.061036], [0.045218, 5.76958, -0.036042], [0.026234, 5.867477, 2.989285], [0.03143, 5.880489, 6.019754], [0.051892, 5.911851, 9.034066], [2.81504, 5.888395, 3.023744], [2.842587, 5.92308, 6.019754], [2.824017, 5.897831, 9.041614], [0.182063, 9.990363, -0.100861], [0.12527, 9.840127, 2.997218], [0.115785, 9.829417, 6.019754], [0.126494, 9.860834, 9.028303], [2.731288, 10.003392, 2.999383], [2.735962, 9.956781, 6.019754], [2.739142, 9.998258, 9.055493], [4.327327, 0.091647, 1.472793], [4.311138, 0.058715, 4.514815], [4.320991, 0.077014, 7.535974], [1.604276, 3.869256, 1.482956], [1.615019, 3.909708, 4.514815], [1.606137, 3.896913, 7.524829], [1.550085, 3.783858, 10.432834], [4.105036, 3.995059, 1.519057], [4.132336, 4.01775, 4.514815], [4.135452, 4.011937, 7.498636], [-1.409949, 7.903036, 1.636004], [-1.324289, 7.877501, 4.514815], [-1.332151, 7.871039, 7.502162], [-1.366871, 7.94553, 10.406502], [1.36185, 8.035064, 1.576628], [1.308981, 7.993755, 4.514815], [1.316678, 8.002565, 7.517695], [-1.411887, 11.866006, 1.477806], [-1.411767, 11.883042, 4.514815], [-1.407112, 11.871702, 7.527563], [-1.42774, 11.891233, 10.575721], [2.93977, 3.998562, 0.033814], [2.964283, 4.031547, 3.029299], [2.973799, 4.062206, 6.019754], [2.953085, 4.011049, 8.965414], [-0.094715, 7.825086, 3.042502], [-0.103024, 7.811971, 6.019754], [-0.088872, 7.861563, 8.976366], [1.368244, 1.875542, 1.44789], [1.385064, 1.917858, 4.514815], [1.373292, 1.888019, 7.551283], [1.574389, 10.066316, 1.456454], [1.520453, 10.008525, 4.514815], [1.530582, 10.038472, 7.541625], [1.572264, 10.071255, 10.602499], [4.356795, 1.088078, -0.078871], [4.360939, 1.105086, 3.000207], [4.359147, 1.108296, 6.019754], [4.365171, 1.109803, 9.062651], [-1.447915, 10.835242, 2.999488], [-1.46156, 10.830242, 6.019754], [-1.449752, 10.852498, 9.060817], [-0.04214, 4.775702, 1.505614], [-0.025392, 4.829126, 4.514815], [-0.028784, 4.841125, 7.531582], [2.861115, 6.927316, 1.517636], [2.881826, 6.976373, 4.514815], [2.87839, 6.965341, 7.531302], [2.880958, 7.027708, 10.494563], [0.202197, 1.882387, 12.119961], [0.190585, 1.823605, 15.238322], [0.188816, 1.877613, 18.369608], [2.699049, 1.906317, 12.094422], [2.680949, 1.862334, 15.238322], [2.692825, 1.886876, 18.375438], [2.762788, 2.06418, -0.066335], [0.028614, 5.714252, 12.102835], [0.062675, 5.76862, 15.238322], [-0.00127, 5.708022, 18.402961], [2.829834, 6.149108, 12.120004], [2.821259, 6.131149, 15.238322], [2.775401, 6.113765, 18.345115], [2.819164, 5.920502, -0.048566], [0.183847, 9.993982, 12.155875], [0.202985, 10.037435, 15.238322], [0.19991, 10.012055, 18.376472], [2.731811, 10.033681, 12.180562], [2.693349, 10.076164, 15.238322], [2.696417, 10.082716, 18.355956], [2.728422, 10.030738, -0.119454], [4.321593, 0.071051, 10.573829], [4.341508, 0.043136, 13.670673], [4.340293, 0.046621, 16.806239], [4.336494, 0.041395, 19.918471], [1.501915, 3.70346, 13.65755], [1.477548, 3.692052, 16.806239], [1.547823, 3.755578, 20.046207], [4.20683, 3.951452, 10.341169], [4.285968, 3.830692, 13.653011], [4.28986, 3.853941, 16.806239], [4.166912, 3.926059, 20.142422], [-1.396016, 8.036429, 13.65831], [-1.405926, 8.045828, 16.806239], [-1.448609, 7.978295, 19.939177], [1.349921, 8.065935, 10.464457], [1.38718, 8.193575, 13.662707], [1.406386, 8.207717, 16.806239], [1.398003, 8.152279, 19.937306], [-1.446343, 11.880966, 13.68219], [-1.456359, 11.853148, 16.806239], [-1.425523, 11.908616, 19.906359], [2.982264, 4.044733, 12.042115], [2.943227, 3.998786, 15.238322], [2.971724, 4.017355, 18.420681], [-0.088607, 7.839982, 12.057402], [-0.059293, 7.900984, 15.238322], [-0.070263, 7.848528, 18.387945], [-0.108795, 7.854972, 0.009702], [1.366314, 1.840557, 10.596928], [1.317356, 1.795899, 13.691112], [1.302342, 1.763107, 16.806239], [1.357652, 1.835627, 19.897409], [1.563127, 10.116436, 13.696511], [1.581592, 10.136662, 16.806239], [1.560909, 10.10135, 19.886286], [4.364946, 1.048075, 12.133151], [4.345082, 1.014422, 15.238322], [4.358973, 1.023538, 18.36401], [-1.449371, 10.897984, 12.134531], [-1.461148, 10.885347, 15.238322], [-1.45367, 10.879719, 18.368661], [-1.455723, 10.888893, -0.081943], [-0.001243, 4.795106, 10.494071], [0.008633, 4.765665, 13.679783], [0.007093, 4.787312, 16.806239], [-0.0236, 4.721304, 19.982303], [2.872575, 7.124906, 13.679721], [2.876841, 7.112457, 16.806239], [2.845466, 7.009729, 19.961224]]}}, "run_times": ["r²SCAN relaxation of a strained layer in the DFT code, 2 runs (20 atoms): 29 to 64 s each on 16 vCPUs (AMD EPYC).", "r²SCAN bands and permittivity of a strained layer in the DFT code, 2 runs (20 atoms): 294 to 416 s each on 16 vCPUs (AMD EPYC).", "r²SCAN, HSE06, dielectric-dependent hybrid and spin–orbit levels of a strained layer in the DFT code, 2 runs (20 atoms): 62 to 196 s each on 16 vCPUs (AMD EPYC, Intel Xeon).", "r²SCAN relaxation of the superlattice (140 atoms): 754 s on 16 vCPUs (Intel Xeon)."]}